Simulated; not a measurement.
{"formula": "ZrAgGa", "space_group": "P-62m", "property": "Bader charges", "method": {"name": "r²SCAN, with Bader's analysis of the density", "program": "our DFT code", "known_error": "In our tests on over 100 crystals, our DFT code's and VASP's mean charges of an element differed by 0.01 e in the median, and by about 0.3 e at most, in perchlorates, where our DFT code's match a calculation with all the electrons."}, "notes": ["Sites are numbered by element in the order of the structure's list, and are given only where an element's atoms differ by 0.05 e or more.", "A Bader charge is not an oxidation state: in a salt it's usually smaller, and in an alloy it also counts how the atoms share the space.", "Our own script averages the atoms' charges, and gives any maximum of the density on a bond between two like atoms of a non-metal or metalloid to those atoms.", "Electrons between the atoms, as in an electride, count as an atom's unless the density has a maximum there."], "values": {"mean_charges_e": {"Zr": 1.49, "Ag": -0.73, "Ga": -0.76}, "charges_of_unlike_sites_e": {"Ga1": -0.31, "Ga2": -0.98}, "mean_basin_volumes_Å3": {"Zr": 15.8, "Ag": 20.1, "Ga": 18.7}}, "structure": {"cell": {"a": 6.862, "c": 4.022}, "sites": [["Zr", "3f", 0.4231, 0, 0], ["Ag", "3g", 0.7501, 0, 0.5], ["Ga", "1a", 0, 0, 0], ["Ga", "2d", "1/3", "2/3", 0.5]], "relaxed_in": "r²SCAN", "starting_structure": "a calculated one from the Alexandria database"}, "ground_state": {"method": "r²SCAN", "program": "our DFT code", "energy_above_hull_meV_per_atom": 75, "magnetic_order": "none"}, "run_times": {"this_property": ["Our DFT code, r²SCAN single point with Bader charges (9 atoms, 588 k-points): 34 s on 4 vCPUs (AMD EPYC)."]}}